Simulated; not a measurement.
{"formula": "Zr3ZnGa3", "space_group": "C2/m", "property": "orbital make-up of the electronic states", "method": {"name": "r²SCAN, with Löwdin's projections of the states", "program": "our DFT code", "known_error": "In our tests on 61 crystals, our DFT code and VASP agreed within 0.05 eV on a centre and 1 point on a share nine times in ten, but another choice of orbitals often changes a share by 10 to 60% of itself, and typically moves a centre by 0.1 eV, or by 0.3 for an early metal's d and 0.7 for a metal's p."}, "notes": ["Our DFT code projects the states on free atoms' orbitals, made orthogonal by Löwdin's method, and our own script averages over energy, so counts and shares are approximate.", "A shell's centre is the mean energy of the middle 80% of its filled states, over all its element's atoms, and its marks are the means around their 10% and 90% points. Its count includes its share of the bonds, so a formally empty shell has one too.", "In our tests against measurement (in arXiv:1505.05245 and arXiv:2007.11150), r²SCAN put the d states of Zn and Cd 1.6 to 3.2 eV too high.", "Energies are from the Fermi level, and states are counted down to −17 eV. A shell may have gaps between its marks, so its centre is a mean and needn't be a level. Weight in a distant band can pull a mark far out, and the centre too.", "Densities of states are of both spins, and are converged to about 5%, except beside narrow peaks and in dips. Those at the Fermi level are averaged over about 0.1 eV, so beside a steep edge they take in its tail.", "The rest of the states lies in shells that aren't named, such as most elements' outer s, or in no orbital, as between the atoms. Most metals' empty p shells aren't projected on, so their neighbours' counts and shares take in part of that weight."], "structure": {"cell": {"a": 10.215, "b": 4.007, "c": 13.278, "beta": 109.22}, "sites": [["Zr", "4i", 0.0183, 0, 0.3738], ["Zr", "4i", 0.107, 0, 0.9219], ["Zr", "4i", 0.2398, 0, 0.2238], ["Zn", "4i", 0.2652, 0, 0.6128], ["Ga", "4i", 0.3693, 0, 0.4551], ["Ga", "4i", 0.3853, 0, 0.9263], ["Ga", "4i", 0.4805, 0, 0.7733]], "relaxed_in": "r²SCAN", "starting_structure": "a calculated one from the Alexandria database"}, "values": {"filled_shells": {"Zr 4d": {"electrons_per_atom": 3.1, "centre_eV": -1.61, "lower_mark_eV": -5.4, "upper_mark_eV": -0.3}, "Zn 3d": {"electrons_per_atom": 9.9, "centre_eV": -7.56, "lower_mark_eV": -7.9, "upper_mark_eV": -7.2}, "Ga 4s": {"electrons_per_atom": 1.1, "centre_eV": -6.76, "lower_mark_eV": -9.0, "upper_mark_eV": -3.0}, "Ga 4p": {"electrons_per_atom": 2.6, "centre_eV": -2.57, "lower_mark_eV": -6.6, "upper_mark_eV": -0.9}}, "states_at_the_fermi_level_per_eV_per_atom": 0.44, "mean_states_per_eV_per_atom_in_ranges_from_the_fermi_level": {"−1.5 to 0 eV": 0.8, "−0.3 to 0 eV": 0.54, "0 to 0.3 eV": 0.46, "0 to 1.5 eV": 0.39}, "shares_at_the_fermi_level_percent": {"Zr 4d": 80, "Ga 4p": 13, "Ga 4s": 1, "Zn 3d": 1, "the rest": 5}, "states_at_the_fermi_level_per_eV_per_atom_of_its_element": {"Zr 4d": 0.83, "Zn 3d": 0.018, "Ga 4s": 0.009, "Ga 4p": 0.14}}, "ground_state": {"method": "r²SCAN", "program": "our DFT code", "energy_above_hull_meV_per_atom": 12, "magnetic_order": "none"}, "notes_on_the_results": {"notes": ["Within 1.5 eV of the Fermi level the density of states, per eV and atom and averaged over about 0.1 eV, is highest (1.19) at −1.30 eV. It stays above half of that from −1.93 to −0.18 eV, which reaches beyond those 1.5 eV. Within 1.5 eV of the Fermi level it is lowest (0.25) at +1.10 eV."]}, "run_times": {"this_property": ["Our DFT code, r²SCAN single point with density of states (14 atoms, 10×10×10 k-mesh, 18×18×18 k-mesh for the density of states): 3.7 min on 16 vCPUs (AMD EPYC)."]}}